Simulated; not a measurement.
{"formula": "PbS", "space_group": "Fm-3m", "property": "effective masses", "method": {"name": "r²SCAN+rVV10 without spin–orbit coupling or phonons, as the bare bands' conductivity masses, averaged over each edge's carriers at 300 K", "program": "The DFT code and BoltzTraP2 26.3.1", "known_error": "In our tests on two lead chalcogenides, of whose gaps spin–orbit coupling takes much, masses without it were about four times the measured ones or more."}, "notes": ["The distance to the next band is the least at one k-point, among the states within 0.1 eV of the edge.", "The remaining notes are on the crystal's structure and ground state.", "The ground state's two gaps alone don't show whether spin–orbit coupling has inverted the bands.", "Without spin–orbit coupling, the gap in r²SCAN+rVV10 of a compound of Pb, Bi or Po can be far wider than the real one, as it is in PbTe and Bi₂Te₃.", "With spin–orbit coupling a gap in r²SCAN+rVV10 is usually too narrow, unless the bands are inverted, so it needn't be nearer the real one than the gap without."], "caution": "Some of these results are doubtful; see the notes after them.", "values": {"electron_mass_mₑ": 0.19, "electron_density_of_states_mass_mₑ": 0.45, "effective_density_of_conduction_states_at_300_K_per_cm3": 7.5e+18, "conduction_bottom_at": "L", "distance_to_the_next_conduction_band_eV": 1.5, "hole_mass_mₑ": 0.16, "hole_density_of_states_mass_mₑ": 0.39, "effective_density_of_valence_states_at_300_K_per_cm3": 6e+18, "valence_top_at": "L", "distance_to_the_next_valence_band_eV": 1.82}, "measured": ["The measured electron mass is 0.105 ± 0.015 mₑ, the longitudinal mass, at 4 K (quoted by Egerton, thesis, 1968).", "The measured hole mass is 0.075 ± 0.01 mₑ, the transverse mass, at 4 K (quoted by Egerton, thesis, 1968).", "Measured: electron mass 0.1 m_e.", "Measured: electron mass 0.16 m_e (halite, density-of-states).", "Measured: electron mass 0.16 m_e (halite).", "Measured: hole mass 0.1 m_e (approximate).", "Measured: hole mass 0.1 m_e (halite, density-of-states)."], "structure": {"cell": {"a": 5.941}, "sites": [["Pb", "4a", 0, 0, 0], ["S", "4b", 0.5, 0.5, 0.5]], "relaxed_in": "r²SCAN+rVV10", "starting_structure": "a measured one from the Crystallography Open Database"}, "ground_state": {"method": "r²SCAN+rVV10", "program": "dft", "energy_above_hull_meV_per_atom": 0, "magnetic_order": "none"}, "notes_on_the_results": {"notes": ["Spin–orbit coupling, which is left out, takes much of HSE06's gap, so the real masses may be far from these, and even several times lighter.", "Spin–orbit coupling may invert these bands, which would make these masses false."]}, "run_times": {"this_property": ["r²SCAN+rVV10 single point with band energies, 6 runs (2 atoms, 432 k-points): from 2 s (bands at 45 k-points) to 7 s (bands at 320 k-points) on 4 vCPUs, summing to 23 s.", "BoltzTraP2, band interpolation and Boltzmann transport (2 atoms, 2 bands, 303 irreducible k-points): 22 s on 4 vCPUs (AMD EPYC).", "Together these used 3.0 vCPU-minutes."]}}